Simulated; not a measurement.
{"formula": "K2CoBr5", "space_group": "I4mm", "property": "orbital make-up of the electronic states", "method": {"name": "r²SCAN+U+rVV10 (U = 2.3 eV on Co), with Löwdin's projections of the states", "program": "our DFT code", "known_error": "In our tests on eleven compounds of Cr to Ni, VASP's U, which acts on other orbitals than our DFT code's, gave the d states 1 to 9 points more of the valence edge, in one made the lowest empty state another band's, and moved the d states' centre up by up to 0.4 eV and the anion's p down by up to 0.6 in the five where those were compared, while another choice of orbitals often changes a share by 10 to 60% of itself."}, "notes": ["Our DFT code projects the states on free atoms' orbitals, made orthogonal by Löwdin's method, and our own script averages over energy, so counts and shares are approximate.", "A shell's centre is the mean energy of the middle 80% of its filled states, over all its element's atoms, and its marks are the means around their 10% and 90% points. Its count includes its share of the bonds, so a formally empty shell has one too.", "Energies are from the valence-band top, and states are counted down to −12 eV, or −17 for K 3p and Br 4p. A shell may have gaps between its marks, so its centre is a mean and needn't be a level. Weight in a distant band can pull a mark far out, and the centre too.", "The U lowers the filled states of the shell that it acts on and raises the empty ones, so these figures depend on its size.", "The shares of the highest filled and the lowest empty state are means over any states that are degenerate with them. Those within 0.3 eV can differ, since a flatter band nearby can outweigh that state.", "The rest of the states lies in shells that aren't named, such as most elements' outer s, or in no orbital, as between the atoms. Most metals' empty p shells aren't projected on, so their neighbours' counts and shares take in part of that weight.", "These states are calculated without spin–orbit coupling, which would split Br 4p.", "The remaining notes are on the crystal's structure and ground state.", "In our tests on five chlorides and bromides, the gap in r²SCAN with a U was up to 1.5 eV too narrow.", "r²SCAN+U+rVV10 can choose the wrong magnetic order, or give one to a crystal that really has none."], "caution": "The crystal's structure or ground state is in some doubt; see the notes after the results.", "values": {"filled_shells": {"K 3p": {"electrons_per_atom": 6.0, "centre_eV": -12.71, "lower_mark_eV": -12.8, "upper_mark_eV": -12.7}, "Co 3d": {"electrons_per_atom": 7.3, "centre_eV": -3.69, "lower_mark_eV": -5.1, "upper_mark_eV": -1.2}, "Br 4p": {"electrons_per_atom": 5.5, "centre_eV": -1.91, "lower_mark_eV": -3.7, "upper_mark_eV": -0.6}}, "shares_within_0.3_eV_of_the_valence_band_top_percent": {"Br 4p": 94, "Co 3d": 5, "the rest": 2}, "shares_within_0.3_eV_of_the_conduction_band_bottom_percent": {"Br 4p": 85, "Co 3d": 14, "the rest": 1}, "shares_of_the_highest_filled_state_percent": {"Br 4p": 98, "Co 3d": 1, "the rest": 1}, "shares_of_the_lowest_empty_state_percent": {"Br 4p": 81, "Co 3d": 18, "the rest": 1}, "other_spins_edge_below_the_valence_band_top_eV": 0.15, "other_spins_edge_above_the_conduction_band_bottom_eV": 2.02, "top_and_bottom_have_opposite_spins": false}, "structure": {"cell": {"a": 7.595, "c": 8.783}, "sites": [["K", "4b", 0, 0.5, 0], ["Co", "2a", 0, 0, 0.2094], ["Br", "2a", 0, 0, 0.9308], ["Br", "8c", 0.2242, 0.2242, 0.2534]], "relaxed_in": "r²SCAN+U+rVV10 (U = 2.3 eV on Co)", "starting_structure": "a guess, made by putting other elements into a known structure and scaling its cell"}, "ground_state": {"method": "r²SCAN+U+rVV10", "program": "our DFT code", "energy_above_hull_meV_per_atom": 96, "magnetic_order": "ferromagnetic"}, "notes_on_the_results": {"notes": ["The highest energy at which K 3p holds most of the states is −12.61 eV, and the next band begins 7.30 eV above that.", "The remaining notes are on the crystal's structure and ground state.", "The electrons with a U may settle in several states, and this is the lowest that a search found in this cell."]}, "run_times": {"this_property": ["Our DFT code, r²SCAN+U+rVV10 single point with density of states (8 atoms, 6×6×6 k-mesh, 11×11×11 k-mesh for the density of states, spin-polarised): 2.2 min on 16 vCPUs (Intel Xeon)."]}}